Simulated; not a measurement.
{"formula": "WF6", "space_group": "Pnma", "property": "relaxed structure and formation energy", "method": {"name": "r²SCAN+rVV10", "program": "dft", "known_error": "On crystals of molecules or chains in our tests, it missed measured formation enthalpies by 0.07 eV per atom and volumes by 3% on average; but in 131 F-rich crystals, r²SCAN+rVV10, mostly without a U, made every volume smaller than the measured one, by 6% on average. Its competing phases and elements may have used any of our builds. Put on one zero, their energies agreed within 0.13 meV per atom in nine of ten, but about one magnetic run in fifty ended in another state."}, "notes": ["A learned potential took the relaxation's first steps, and DFT finished it. No distortion of lower symmetry was looked for, except any that an order of spins or orbitals brings, so the crystal may be unstable against one.", "The values with spin–orbit coupling rest on a further run, with no atom moved. All the others leave it out.", "The hull is built from a list of measured and predicted phases of these elements, in the same method. Most of those were relaxed by a learned potential and then loosely by DFT, which in a few left the potential's cell as it was.", "In our tests the cohesive energies of 22 transition metals missed by 0.4 eV per atom on average, and a compound carries its elements' errors in proportion.", "The cohesive energy is relative to free atoms, and not to free molecules.", "A label such as F1 counts that element's sites, in the structure's order.", "The formation energy is relative to bcc W and F₂ molecules.", "In a crystal of molecules, the gap in r²SCAN+rVV10 was typically 35 to 45% narrower than by G₀W₀ in our tests.", "With spin–orbit coupling a gap in r²SCAN+rVV10 is usually too narrow, so it needn't be nearer the real one than the gap without."], "caution": "Some of these results are doubtful; see the notes after them.", "structure": {"cell": {"a": 9.209, "b": 8.42, "c": 4.88}, "sites": [["W", "4c", 0.127, 0.25, 0.0842], ["F", "4c", 0.0096, 0.25, 0.7797], ["F", "4c", 0.2439, 0.25, 0.3903], ["F", "8d", 0.0125, 0.096, 0.2414], ["F", "8d", 0.2413, 0.0956, 0.9289]], "relaxed_in": "r²SCAN+rVV10", "before_relaxation": {"source": "a measured one from the Crystallography Open Database", "space_group": "Pnma", "cell": {"a": 9.422, "b": 8.569, "c": 4.98}, "sites": [["W", "4c", 0.1278, 0.25, 0.0856], ["F", "4c", 0.0115, 0.25, 0.7914], ["F", "4c", 0.2432, 0.25, 0.3695], ["F", "8d", 0.0177, 0.0979, 0.2381], ["F", "8d", 0.2387, 0.0932, 0.9376]]}}, "values": {"formation_energy_eV_per_atom": -2.906, "energy_above_hull_meV_per_atom": 0, "cohesive_energy_eV_per_atom": 4.87, "band_gap_eV": 5.56, "gap_is_direct": true, "least_direct_gap_eV": 5.56, "density_g_per_cm3": 5.23, "volume_Å3_per_atom": 13.52, "magnetic_order": "none", "formation_energy_with_spin_orbit_eV_per_atom": -2.898, "band_gap_with_spin_orbit_eV": 5.44, "least_direct_gap_with_spin_orbit_eV": 5.44, "dimensions_of_bonding": 0, "is_polar": false, "nearest_neighbours_Å": {"W–F": 1.84}, "neighbours": {"W": "6 F at 1.84 Å [WF₆ octahedron]", "F1": "1 W at 1.84 Å", "F2": "1 W at 1.84 Å", "F3": "1 W at 1.84 Å", "F4": "1 W at 1.84 Å"}, "lowest_mixture_of_other_formulas": [{"formula": "WF5", "space_group": "C2/m", "share_of_atoms": 0.857, "formation_energy_eV_per_atom": -2.756, "structure_is_by_analogy": true}, {"formula": "F2", "space_group": "Cmce", "share_of_atoms": 0.143, "formation_energy_eV_per_atom": -0.092, "structure_is_from": "the Materials Project"}], "energy_above_that_mixture_meV_per_atom": -531}, "measured": ["Measured at 77 K: a = 9.422 Å, b = 8.569 Å and c = 4.980 Å (Levy et al., Journal of Fluorine Chemistry, 1983; COD 1008213). The relaxed volume is 5.9% smaller. In the measured cell, the relaxed fractional coordinates put every atom within 0.11 Å of its measured place.", "Measured: density 4.56 g/cm³ (orthorhombic).", "Measured on WF6 (phase not stated): formation enthalpy -418.2 kcal/mol (solid, referred to 298 K, above its melting point).", "Measured on WF6 (phase not stated): formation enthalpy -418.2 kcal/mol, or -2.591 eV/atom (solid, referred to 298 K, above its melting point).", "Measured: volume 14.36 Å³/atom (diffraction)."], "notes_on_the_results": {"notes": ["Its volume ends 6% smaller than in the measured structure from which it began. The calculation leaves out thermal and zero-point expansion.", "The strongest bonds, judged by their lengths, form separate WF₆ groups, and the shortest contact between those is F–F at 2.87 Å.", "Another structure of this formula, one built by analogy with a form of CrF₆, in space group R-3, is level with the crystal, and has nearly the same volume.", "The relaxed crystal is itself among the listed phases, one from the Materials Project, and the Materials Project or the COD lists a sample in its space group.", "No moments survive from a start with parallel spins.", "The band gap is direct, at Γ."]}, "run_times": {"relaxation_and_ground_state": ["r²SCAN+rVV10 single point, 2 runs (28 atoms): 13 s (16 k-points) and 19 s (24 k-points, spin-polarised) on 4 vCPUs (Intel Xeon).", "r²SCAN+rVV10 relaxation, 2 runs (28 atoms): 24 s (24 k-points, 8 steps) and 33 s (108 k-points, 2 steps) on 4 vCPUs (Intel Xeon 6975P-C).", "r²SCAN+rVV10 single point with band energies (28 atoms, 24 k-points, bands at 54 k-points): 14 s on 16 vCPUs (AMD EPYC).", "r²SCAN+rVV10 single point with band energies (28 atoms, 24 k-points, bands at 4 k-points): 20 s on 4 vCPUs (Intel Xeon).", "r²SCAN+rVV10+SOC single point with band energies (28 atoms, 16 k-points, bands at 11 k-points): 98 s on 4 vCPUs (Intel Xeon).", "r²SCAN+rVV10+SOC single point with band energies (28 atoms, 16 k-points, with a search for the band edges over many further k-points): 3 s on one H100 GPU.", "Together these used 18 vCPU-minutes and 3 s of an H100."]}}